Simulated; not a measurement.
{"material": "amorphous SiO₂/largely crystalline HfO₂ with an oxide layer of Pr", "family": "dipole layers between amorphous silica and largely crystalline hafnia", "design": {"dopant": "Pr", "codopant": null, "share": 50}, "added_cations_1e14_per_cm2": {"Pr": 7.26}, "method": "Learned potentials made this structure. NEP89 quenched the two films, and PET-MAD relaxed them, and then, with every mass set to 25 u, melted the middle of the stack at 5000 K, held it at 3200 K for 4.5 ps, cooled it to 1400 K in 9 ps and then to 100 K, and relaxed it. r²SCAN in our DFT code at 500 eV (PAW, Γ point, dipole correction) then relaxed it for up to 12 steps, towards 0.12 eV/Å. Atoms tagged 0 stayed where the potentials put them, and those tagged 2 moved as one body. The undoped stacks' and crystalline oxides' values were calculated beforehand in our DFT code, with the same PAW files. A threshold shift is the vacuum step of a blank, which is the same stack with a layer of HfO₂, less this stack's. The learned potential is poor for open 4f shells, so it melted La in place of Pr, and only the DFT relaxation tells the two apart. There Pr is trivalent, with its 4f electrons held in the core, so their levels are left out of the gap.", "check_against_measurements": "This method missed its check: for six elements, differences between mean shifts were 0.32 V off, where 0.25 was allowed and predicting no change gives 0.44. That supports a large change's direction, and not its size. The other quantities are unchecked. No measured shift was compared for Pr.", "limits": "There is no silicon channel, gate metal or fixed charge, and the layer was put at the interface by hand. The potentials have no explicit long-range electrostatics. PET-MAD's energies favour large dipoles more than r²SCAN's do, so it probably exaggerates differences between layers. The slab's free faces can set its gap. The melt's height is fixed by an assumed volume for each oxide, which the added thickness mostly repeats.", "note": "This is one small glass. Its step scatters from glass to glass by 0.6 to 1.2 V, depending on the layer, so only the mean of many is a prediction. A state's shares are as our DFT code divides it among the atoms, and another division would give other shares.", "caution": "Some of these results are doubtful; see the notes after them.", "zero_of_the_shifts": "The blank only adds HfO₂ to HfO₂, which should shift nothing, yet its vacuum step lies 0.26 ± 0.05 V from that of the stack with no layer, for an unknown cause. So the zero of these shifts is unsure by about that much, and those from the blank were mostly more negative than the measured ones.", "threshold_shift_of_all_cells_V": {"mean": -0.682, "standard_error": 0.071, "cells": 128, "mean_from_the_stack_with_no_layer": -0.417}, "r2SCAN": {"vacuum_step_hafnia_less_silica_eV": -0.111, "slab_gap_eV": 3.54, "highest_filled_state_shares": {"O": 0.94, "Si": 0.0, "Hf": 0.01, "Pr": 0.05}, "lowest_empty_state_shares": {"O": 0.59, "Si": 0.38, "Hf": 0.01, "Pr": 0.03}, "threshold_shift_V": -0.944, "largest_force_left_eV_per_angstrom": 0.405, "dopants": {"Pr": {"effective_coordination_number": 5.5, "oxygen_bond_angstrom": 2.422, "share_of_its_oxygens_on_Si": 0.34, "share_of_its_oxygens_on_Hf": 0.62}}, "Si_O_Si_bridges": 43, "oxygens_on_one_Si": 10, "O_O_bonds": 0}, "structure_from_the_learned_potentials": {"cell_angstrom": [10.5, 10.5, 30.0], "elements": "O Si O O O Si Si Si Si O O Si O O Si O O Si O O O Si O O O O O Si Si Si O O O O O Si O Si O Si O O O Si Si O O O Si Si O O Si O Si O O O O O O Si O O Si O O O O O O Si Hf O O Hf O Hf O Hf O O Hf O Hf O O O O O Hf Hf Hf O O Hf O O O Hf O Hf O Hf O O O O Hf Hf Hf Hf O Hf O O O Hf O O O O O Hf O Hf O O O O Hf O O O O Hf O O O O O Hf O O O Pr O Pr O Pr O O O O Pr Pr O Pr O Pr O Pr O O", "tags": "00010110100001111010110111100011010001011100000110011110100001100101011122221121112222111111222122112222111122111222211221212211111221112122221111111111111111111111", "positions_angstrom": [[9.705, 2.914, 5.554], [5.353, 4.503, 6.965], [2.316, 9.972, 6.078], [4.634, 2.062, 9.763], [0.91, 6.389, 7.894], [9.543, 7.792, 13.644], [6.711, 8.324, 14.174], [0.956, 6.766, 6.295], [1.333, 6.874, 11.985], [6.154, 0.969, 8.16], [7.594, 1.298, 5.992], [10.492, 2.656, 8.704], [0.578, 3.699, 7.608], [8.731, 8.491, 10.371], [4.301, 3.17, 15.617], [1.362, 7.113, 10.355], [2.319, 10.082, 10.429], [9.18, 1.547, 6.33], [5.461, 10.079, 10.303], [6.654, 5.392, 6.585], [8.007, 1.468, 16.508], [2.859, 9.318, 11.748], [1.204, 1.643, 9.082], [3.305, 10.309, 12.934], [7.962, 7.303, 13.778], [5.605, 2.565, 16.341], [6.77, 3.6, 10.787], [7.882, 5.614, 7.591], [3.874, 9.891, 6.615], [2.011, 6.292, 9.08], [9.547, 9.159, 12.762], [4.305, 4.246, 11.113], [5.508, 2.968, 6.448], [2.348, 5.615, 12.22], [10.183, 0.298, 5.981], [0.75, 9.684, 6.544], [4.953, 0.424, 5.912], [7.883, 7.216, 9.922], [9.308, 1.839, 7.929], [2.615, 4.321, 11.207], [10.331, 10.486, 10.569], [1.94, 3.026, 11.769], [0.666, 5.363, 5.472], [6.073, 1.426, 6.594], [3.725, 6.947, 6.777], [9.153, 5.271, 6.746], [5.13, 4.514, 8.586], [2.209, 4.795, 9.692], [8.251, 4.254, 10.234], [10.303, 4.247, 6.287], [4.221, 5.457, 6.32], [9.641, 3.394, 10.003], [1.046, 0.067, 9.531], [7.969, 0.369, 11.598], [5.267, 3.562, 9.946], [3.804, 10.355, 8.179], [9.717, 1.269, 14.25], [2.442, 7.147, 5.841], [4.506, 8.368, 6.54], [0.769, 9.697, 8.177], [0.193, 8.203, 6.078], [5.568, 8.71, 11.18], [6.134, 8.884, 12.699], [7.91, 7.113, 8.241], [4.909, 0.551, 9.129], [1.863, 8.303, 12.584], [7.689, 4.542, 8.812], [4.022, 8.256, 11.314], [3.37, 6.848, 8.374], [2.924, 2.703, 16.369], [8.407, 5.83, 10.733], [9.087, 9.783, 11.322], [0.924, 6.606, 24.09], [0.915, 2.603, 22.522], [0.923, 5.129, 22.706], [4.422, 1.352, 24.102], [7.965, 9.172, 18.331], [0.896, 2.553, 20.436], [2.673, 5.455, 24.522], [9.534, 5.134, 19.21], [6.249, 3.688, 20.907], [2.646, 5.499, 17.426], [6.171, 4.015, 22.996], [6.173, 0.203, 24.528], [0.92, 1.348, 24.101], [7.919, 10.382, 22.707], [6.499, 1.249, 20.06], [4.744, 6.056, 20.107], [2.487, 1.523, 19.971], [4.443, 7.949, 18.168], [6.209, 4.976, 19.293], [4.583, 2.099, 20.23], [7.922, 6.604, 24.092], [4.418, 7.852, 22.514], [0.922, 10.384, 22.7], [1.161, 3.702, 16.875], [2.67, 2.645, 24.476], [7.917, 2.605, 22.516], [1.617, 10.435, 15.397], [3.127, 9.406, 14.799], [6.174, 7.895, 24.469], [7.921, 1.353, 24.1], [4.422, 10.38, 22.713], [2.672, 4.013, 23.0], [4.29, 10.205, 16.068], [1.08, 9.102, 18.303], [4.49, 3.678, 18.989], [0.539, 1.898, 17.33], [6.171, 9.266, 22.997], [9.671, 9.269, 22.986], [4.454, 6.618, 16.583], [2.96, 5.078, 19.453], [7.781, 6.266, 19.721], [4.422, 6.599, 24.097], [2.665, 7.898, 24.467], [9.664, 2.649, 24.478], [7.917, 7.854, 22.507], [0.96, 8.376, 20.194], [2.743, 9.243, 20.815], [9.673, 5.46, 24.52], [4.421, 5.128, 22.707], [9.761, 1.465, 20.128], [9.672, 7.9, 24.457], [4.281, 8.028, 20.186], [4.418, 2.601, 22.517], [2.67, 9.266, 22.992], [9.912, 5.008, 17.212], [1.008, 4.135, 19.063], [2.365, 6.885, 20.017], [6.121, 8.812, 20.704], [7.97, 8.288, 20.042], [9.673, 0.205, 24.518], [6.172, 5.453, 24.52], [9.654, 9.075, 20.856], [2.637, 3.865, 20.974], [8.022, 2.382, 20.44], [2.667, 0.203, 24.521], [10.29, 6.956, 19.242], [7.921, 5.132, 22.704], [0.924, 7.854, 22.503], [6.168, 2.646, 24.471], [9.67, 4.017, 23.001], [9.642, 3.972, 20.888], [0.756, 3.863, 15.006], [4.188, 2.848, 14.013], [6.255, 0.117, 17.427], [10.118, 8.079, 15.122], [5.462, 4.787, 13.334], [2.836, 7.62, 15.671], [7.56, 1.23, 13.647], [5.55, 7.418, 14.9], [4.508, 0.728, 18.754], [6.353, 7.501, 10.422], [7.213, 9.628, 14.978], [1.495, 2.097, 13.835], [7.705, 3.705, 16.306], [7.924, 3.732, 18.819], [2.532, 0.483, 17.758], [7.156, 3.648, 14.016], [0.825, 7.174, 16.899], [6.067, 5.579, 17.391], [9.758, 0.086, 16.239], [4.438, 4.841, 15.464], [10.423, 6.688, 12.769]]}, "structure_after_r2SCAN": {"cell_angstrom": [10.5, 10.5, 30.0], "elements": "O Si O O O Si Si Si Si O O Si O O Si O O Si O O O Si O O O O O Si Si Si O O O O O Si O Si O Si O O O Si Si O O O Si Si O O Si O Si O O O O O O Si O O Si O O O O O O Si Hf O O Hf O Hf O Hf O O Hf O Hf O O O O O Hf Hf Hf O O Hf O O O Hf O Hf O Hf O O O O Hf Hf Hf Hf O Hf O O O Hf O O O O O Hf O Hf O O O O Hf O O O O Hf O O O O O Hf O O O Pr O Pr O Pr O O O O Pr Pr O Pr O Pr O Pr O O", "tags": "00010110100001111010110111100011010001011100000110011110100001100101011122221121112222111111222122112222111122111222211221212211111221112122221111111111111111111111", "positions_angstrom": [[9.705, 2.914, 5.554], [5.353, 4.503, 6.965], [2.316, 9.972, 6.078], [4.633, 2.057, 9.765], [0.91, 6.389, 7.894], [9.671, 7.816, 13.561], [6.828, 8.31, 13.968], [0.956, 6.766, 6.295], [1.419, 6.869, 11.97], [6.154, 0.969, 8.16], [7.594, 1.298, 5.992], [10.492, 2.656, 8.704], [0.578, 3.699, 7.608], [8.714, 8.522, 10.333], [4.709, 3.036, 15.099], [1.377, 7.125, 10.344], [2.29, 10.04, 10.343], [9.18, 1.547, 6.33], [5.501, 10.053, 10.232], [6.654, 5.392, 6.585], [8.26, 1.499, 16.248], [2.905, 9.297, 11.621], [1.204, 1.643, 9.082], [3.399, 10.362, 12.711], [8.099, 7.323, 13.594], [5.885, 2.487, 16.062], [6.788, 3.596, 10.768], [7.882, 5.614, 7.591], [3.874, 9.891, 6.615], [2.011, 6.292, 9.08], [9.723, 9.131, 12.629], [4.366, 4.294, 11.086], [5.508, 2.968, 6.448], [2.426, 5.623, 12.194], [10.183, 0.298, 5.981], [0.75, 9.684, 6.544], [4.953, 0.424, 5.912], [7.91, 7.219, 9.91], [9.308, 1.839, 7.929], [2.684, 4.331, 11.201], [10.283, 10.565, 10.518], [2.024, 3.014, 11.708], [0.666, 5.363, 5.472], [6.073, 1.426, 6.594], [3.725, 6.947, 6.777], [9.153, 5.271, 6.746], [5.13, 4.514, 8.586], [2.234, 4.803, 9.687], [8.272, 4.251, 10.23], [10.303, 4.247, 6.287], [4.221, 5.457, 6.32], [9.657, 3.392, 9.997], [1.015, 0.079, 9.511], [7.934, 0.342, 11.615], [5.272, 3.553, 9.937], [3.804, 10.355, 8.179], [9.742, 1.088, 14.041], [2.442, 7.147, 5.841], [4.506, 8.368, 6.54], [0.769, 9.697, 8.177], [0.193, 8.203, 6.078], [5.589, 8.679, 11.078], [6.186, 8.897, 12.557], [7.91, 7.113, 8.241], [4.909, 0.551, 9.129], [1.968, 8.306, 12.541], [7.689, 4.542, 8.812], [4.044, 8.222, 11.174], [3.37, 6.848, 8.374], [3.155, 2.639, 15.585], [8.428, 5.83, 10.726], [9.081, 9.812, 11.302], [1.231, 6.695, 23.578], [1.223, 2.693, 22.01], [1.231, 5.218, 22.194], [4.729, 1.441, 23.591], [8.345, 9.299, 17.853], [1.167, 2.669, 19.907], [2.981, 5.545, 24.01], [9.785, 5.262, 18.767], [6.541, 3.75, 20.412], [2.94, 5.409, 16.904], [6.479, 4.105, 22.484], [6.481, 0.293, 24.017], [1.228, 1.438, 23.59], [8.227, 10.472, 22.196], [6.816, 1.437, 19.318], [5.004, 6.178, 19.551], [2.806, 1.689, 19.492], [4.841, 7.95, 17.594], [6.46, 5.016, 18.789], [4.88, 2.097, 19.797], [8.23, 6.694, 23.581], [4.726, 7.942, 22.003], [1.229, 10.473, 22.189], [1.502, 3.719, 16.437], [2.978, 2.735, 23.965], [8.224, 2.695, 22.005], [1.762, 10.386, 15.156], [3.301, 9.421, 14.541], [6.482, 7.984, 23.958], [8.228, 1.443, 23.589], [4.73, 10.47, 22.202], [2.979, 4.103, 22.489], [4.481, 10.28, 15.75], [1.29, 9.294, 17.872], [4.727, 3.672, 18.543], [0.906, 1.971, 17.116], [6.479, 9.356, 22.486], [9.978, 9.359, 22.475], [4.705, 6.487, 16.121], [3.249, 5.163, 18.97], [7.991, 6.336, 19.203], [4.73, 6.689, 23.586], [2.973, 7.987, 23.956], [9.972, 2.739, 23.967], [8.225, 7.944, 21.996], [1.248, 8.496, 19.77], [3.035, 9.287, 20.336], [9.98, 5.55, 24.008], [4.728, 5.218, 22.195], [10.041, 1.548, 19.672], [9.98, 7.99, 23.946], [4.635, 8.217, 19.567], [4.726, 2.691, 22.005], [2.978, 9.356, 22.481], [10.238, 5.186, 16.8], [1.272, 4.273, 18.575], [2.578, 7.033, 19.204], [6.475, 8.877, 20.156], [8.351, 8.33, 19.535], [9.98, 0.295, 24.006], [6.48, 5.543, 24.009], [9.949, 9.235, 20.38], [2.858, 4.019, 20.488], [8.329, 2.482, 19.938], [2.975, 0.293, 24.009], [10.416, 7.14, 18.896], [8.229, 5.222, 22.193], [1.232, 7.944, 21.992], [6.476, 2.736, 23.96], [9.977, 4.107, 22.49], [9.946, 4.06, 20.396], [0.576, 3.658, 14.769], [5.148, 2.655, 13.558], [6.469, 0.172, 17.131], [10.221, 8.129, 15.038], [5.964, 4.836, 13.021], [3.068, 7.602, 15.322], [7.445, 1.302, 13.649], [5.704, 7.254, 14.496], [4.723, 0.33, 18.699], [6.36, 7.433, 10.376], [7.242, 9.586, 14.847], [1.298, 1.852, 13.594], [8.286, 3.747, 15.934], [8.251, 3.854, 18.364], [2.827, 0.563, 17.37], [7.728, 3.733, 13.71], [1.158, 7.226, 16.651], [6.371, 5.494, 16.858], [9.946, 0.004, 16.174], [4.684, 4.71, 14.949], [10.537, 6.654, 12.771]]}, "notes_on_the_results": {"known_limit": "Where our DFT code holds a lanthanide's 4f shell in the core, it uses pslibrary's PAW files with an added f projector. That projector was set by agreement with VASP, so a repeat in VASP isn't wholly independent. "}, "run_times": ["melt and quench of 2 cells with the learned potential PET-MAD, 64 runs (164 atoms): 1,977 to 4,476 s each on 4 vCPUs (AMD EPYC, Intel Xeon).", "r²SCAN relaxation in our DFT code, 128 runs (164 atoms): 141 to 1,120 s each on 16 vCPUs (AMD EPYC, Intel Xeon).", "HSE06 single point in our DFT code, 4 runs (164 atoms): 504 to 854 s each on 16 vCPUs (AMD EPYC, Intel Xeon)."]}